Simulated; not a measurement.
{"formula": "MnAgZn3", "space_group": "Cmcm", "property": "altermagnetism and spin splitting", "method": {"name": "r²SCAN", "program": "dft", "known_error": "Its classing of a given order agreed with a second analysis for all 137 antiferromagnets in our tests, so it is as sure as the calculated order and structure."}, "notes": ["These values belong to the calculated collinear order, which may well not be the real one, and another order would have others.", "In the calculated order, spins are parallel out to 4.25 Å, and opposed in all of the Mn–Mn pairs at 4.27 Å and in half at 5.10 Å. The real crystal's pattern can be another.", "The remaining notes are on the crystal's structure and ground state.", "r²SCAN can give a metal moments that are too large, or that the real one lacks, and can choose the wrong order."], "structure": {"cell": {"a": 2.801, "b": 24.95, "c": 4.252}, "sites": [["Mn", "4c", 0, 0.0742, 0.25], ["Ag", "4c", 0, 0.7818, 0.25], ["Zn", "4c", 0, 0.3788, 0.25], ["Zn", "4c", 0, 0.4763, 0.25], ["Zn", "4c", 0, 0.6738, 0.25]], "relaxed_in": "r²SCAN", "starting_structure": "a calculated one from the Alexandria database"}, "values": {"is_altermagnet": false, "largest_spin_moment_within_a_sphere_μB": 3.92}, "ground_state": {"method": "r²SCAN", "program": "dft", "energy_above_hull_meV_per_atom": 7, "magnetic_order": "antiferromagnetic"}, "notes_on_the_results": {"notes": ["It isn't an altermagnet, since a translation takes one spin's atoms to the other's, which makes the two spins' bands the same at every k-point. None of the orders that were searched is one."]}}